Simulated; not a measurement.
{"material": "amorphous SiO₂/largely crystalline HfO₂ with an oxide layer of Pr, at 3.6×10¹⁴ cations/cm²", "family": "thinner and thicker dipole layers between amorphous silica and largely crystalline hafnia", "design": {"dopant": "Pr", "codopant": null, "share": 50, "cations": 4}, "added_cations_1e14_per_cm2": {"Pr": 3.63}, "method": "Learned potentials made this structure. NEP89 quenched the two films, and PET-MAD relaxed them, and then, with every mass set to 25 u, melted the middle of the stack at 5000 K, held it at 3200 K for 4.5 ps, cooled it to 1400 K in 9 ps and then to 100 K, and relaxed it. r²SCAN in our DFT code at 500 eV (PAW, Γ point, dipole correction) then relaxed it for up to 12 steps, towards 0.12 eV/Å. Atoms tagged 0 stayed where the potentials put them, and those tagged 2 moved as one body. The undoped stacks' and crystalline oxides' values were calculated beforehand in our DFT code, with the same PAW files. A threshold shift is the vacuum step of a blank, which is the same stack with a layer of HfO₂, less this stack's. The learned potential is poor for open 4f shells, so it melted La in place of Pr, and only the DFT relaxation tells the two apart. There Pr is trivalent, with its 4f electrons held in the core, so their levels are left out of the gap. The blank's layer has as many cations as this one. What HSE06 adds to the blank is taken from a blank with eight. No cell was tested for whether bonds still join the silica to the hafnia.", "check_against_measurements": "At this dose the method failed its check. With La, Al and Y, mean shifts from the blank were 0.165 V off, where predicting no shift gives 0.166, though the three came out in the measured order. From the stack with no layer, which wasn't the check's zero, they were 0.05 V off. The measured values were interpolated or scaled from other doses, and the other elements and quantities are unchecked at this one. No measured shift was compared for Pr.", "limits": "There is no silicon channel, gate metal or fixed charge, and the layer was put at the interface by hand. The potentials have no explicit long-range electrostatics. PET-MAD's energies favour large dipoles more than r²SCAN's do, so it probably exaggerates differences between layers. The slab's free faces can set its gap. The melt's height is fixed by an assumed volume for each oxide, which the added thickness mostly repeats.", "note": "This is one small glass. Its step scatters from glass to glass by 0.6 to 1.2 V, depending on the layer, so only the mean of many is a prediction. A state's shares are as our DFT code divides it among the atoms, and another division would give other shares.", "caution": "Some of these results are doubtful; see the notes after them.", "zero_of_the_shifts": "The blank only adds HfO₂ to HfO₂, which should shift nothing, yet its vacuum step lies 0.21 ± 0.05 V from that of the stack with no layer, for an unknown cause. So the zero of these shifts is unsure by about that much, and those from the blank were mostly more negative than the measured ones.", "threshold_shift_of_all_cells_V": {"mean": -0.309, "standard_error": 0.072, "cells": 127, "mean_from_the_stack_with_no_layer": -0.095}, "r2SCAN": {"vacuum_step_hafnia_less_silica_eV": -1.83, "slab_gap_eV": 3.955, "highest_filled_state_shares": {"Si": 0.02, "O": 0.95, "Hf": 0.01, "Pr": 0.02}, "lowest_empty_state_shares": {"Si": 0.0, "O": 0.39, "Hf": 0.6, "Pr": 0.0}, "threshold_shift_V": 0.389, "largest_force_left_eV_per_angstrom": 0.525, "dopants": {"Pr": {"effective_coordination_number": 4.75, "oxygen_bond_angstrom": 2.376, "share_of_its_oxygens_on_Si": 0.62, "share_of_its_oxygens_on_Hf": 0.38}}, "Si_O_Si_bridges": 42, "oxygens_on_one_Si": 12, "O_O_bonds": 0}, "structure_from_the_learned_potentials": {"cell_angstrom": [10.5, 10.5, 28.0], "elements": "Si Si Si O O Si O Si O O O O O Si O Si O Si O O O Si O O Si O O O O O Si Si Si O Si Si O Si O O O O Si O Si O O O O O Si Si O O O Si Si O O O Si O O Si O O O O O O O O O O Hf O Hf Hf Hf O O Hf O O O O O O Hf Hf O Hf Hf O O Hf Hf O O Hf Hf Hf O O O Hf O Hf O Hf Hf O O O O O Hf O O Hf O O O O O O O O O O Hf O O O O O Hf O O Hf O O O Hf O O Pr Pr O O O O Pr Pr", "tags": "0111111110000101010111011111001000110011111001111100000000010000100101112111222211211221122121221212212121112212111211221111212112112221212222211111111111", "positions_angstrom": [[6.223, 4.49, 6.529], [6.128, 4.431, 9.622], [8.669, 3.59, 11.267], [4.315, 2.195, 12.702], [0.427, 8.322, 13.622], [1.643, 5.33, 10.783], [1.109, 4.827, 9.314], [9.698, 8.627, 12.595], [0.57, 5.268, 11.942], [4.187, 0.811, 5.879], [7.568, 8.087, 5.98], [6.368, 3.982, 8.057], [7.666, 4.291, 5.781], [4.681, 5.79, 13.826], [9.73, 7.758, 7.462], [4.884, 0.751, 13.378], [4.166, 2.169, 8.073], [7.842, 0.694, 12.076], [9.373, 4.705, 7.716], [7.428, 0.683, 10.526], [4.236, 9.93, 12.653], [3.817, 9.626, 11.107], [4.89, 8.663, 6.334], [8.407, 2.206, 12.115], [9.601, 0.932, 15.464], [5.723, 6.008, 9.958], [8.607, 7.553, 13.119], [6.731, 8.82, 10.529], [3.679, 10.112, 8.172], [10.27, 10.38, 7.189], [7.166, 10.029, 9.444], [9.988, 9.17, 8.203], [6.169, 7.696, 6.789], [6.127, 0.39, 8.354], [5.784, 7.634, 9.898], [4.266, 3.611, 11.781], [9.416, 6.224, 5.432], [9.2, 7.764, 5.927], [9.775, 3.297, 10.11], [2.898, 4.347, 11.307], [4.364, 8.251, 10.399], [10.297, 8.405, 11.078], [1.249, 8.39, 10.332], [8.571, 9.499, 8.88], [10.389, 3.931, 8.728], [5.156, 4.626, 12.726], [7.505, 4.18, 10.346], [8.572, 4.506, 12.596], [1.938, 6.922, 10.415], [8.932, 10.104, 12.552], [9.216, 4.729, 6.086], [3.746, 9.859, 6.552], [6.428, 7.874, 8.413], [5.076, 3.48, 5.924], [2.205, 9.547, 6.012], [0.645, 10.102, 5.856], [0.906, 2.618, 6.186], [0.977, 9.071, 8.823], [0.717, 1.18, 5.384], [5.083, 3.428, 10.377], [3.995, 2.358, 6.453], [5.842, 6.102, 6.491], [2.51, 2.918, 6.061], [4.596, 0.791, 8.835], [4.341, 0.521, 10.4], [0.59, 2.769, 7.806], [10.373, 3.712, 5.51], [2.222, 9.458, 11.083], [10.183, 8.895, 5.161], [4.686, 0.514, 14.975], [6.523, 0.78, 13.074], [5.712, 7.012, 13.968], [9.801, 4.885, 21.017], [6.374, 1.177, 17.166], [8.102, 5.156, 17.441], [2.995, 6.563, 17.106], [1.052, 0.75, 21.31], [6.301, 8.658, 22.407], [2.797, 3.412, 22.409], [6.301, 10.132, 21.018], [2.844, 1.15, 17.163], [9.836, 2.609, 18.713], [6.301, 2.16, 20.824], [1.03, 1.033, 19.07], [4.575, 9.016, 18.744], [4.549, 2.115, 22.782], [1.051, 2.12, 22.782], [4.589, 1.392, 19.074], [6.469, 2.382, 18.758], [9.801, 3.414, 22.409], [2.802, 10.135, 21.024], [9.772, 7.778, 18.693], [6.298, 3.411, 22.409], [6.347, 6.529, 17.106], [1.051, 7.368, 22.783], [9.804, 8.663, 22.411], [4.616, 0.028, 17.016], [2.801, 2.162, 20.824], [8.404, 10.292, 15.465], [4.551, 0.748, 21.309], [4.549, 5.997, 21.302], [7.996, 10.303, 17.513], [6.304, 7.409, 20.82], [6.108, 3.937, 17.547], [8.047, 2.116, 22.78], [1.175, 10.308, 17.363], [9.538, 1.392, 17.111], [2.71, 2.336, 18.744], [8.052, 7.366, 22.776], [1.05, 6.002, 21.306], [6.266, 7.765, 18.713], [1.047, 4.562, 22.836], [8.058, 1.062, 19.192], [1.096, 3.555, 18.986], [8.121, 3.61, 18.945], [4.55, 4.557, 22.83], [1.295, 5.085, 17.46], [0.976, 6.307, 19.018], [9.807, 2.165, 20.826], [2.802, 8.661, 22.409], [9.842, 9.376, 17.442], [4.603, 6.322, 19.142], [9.931, 4.185, 17.28], [7.959, 8.848, 18.983], [8.049, 4.558, 22.832], [8.014, 6.302, 19.202], [9.803, 10.135, 21.022], [6.325, 9.141, 16.946], [3.13, 3.978, 17.618], [6.3, 4.882, 21.017], [2.941, 7.819, 18.679], [9.222, 6.837, 17.022], [4.552, 7.364, 22.776], [2.8, 7.412, 20.822], [9.812, 7.414, 20.823], [4.746, 4.925, 15.221], [8.05, 5.997, 21.305], [1.217, 8.803, 18.843], [2.798, 4.885, 21.021], [8.051, 0.747, 21.309], [4.553, 9.805, 22.834], [8.05, 9.807, 22.835], [1.053, 9.811, 22.839], [4.66, 5.278, 17.161], [2.854, 9.175, 16.83], [9.166, 2.24, 14.67], [2.258, 7.796, 14.858], [7.244, 3.347, 14.22], [1.08, 5.827, 15.613], [0.593, 0.29, 15.447], [3.22, 6.35, 13.515], [7.964, 5.125, 15.353], [7.412, 7.774, 15.129], [10.08, 5.686, 13.865]]}, "structure_after_r2SCAN": {"cell_angstrom": [10.5, 10.5, 28.0], "elements": "Si Si Si O O Si O Si O O O O O Si O Si O Si O O O Si O O Si O O O O O Si Si Si O Si Si O Si O O O O Si O Si O O O O O Si Si O O O Si Si O O O Si O O Si O O O O O O O O O O Hf O Hf Hf Hf O O Hf O O O O O O Hf Hf O Hf Hf O O Hf Hf O O Hf Hf Hf O O O Hf O Hf O Hf Hf O O O O O Hf O O Hf O O O O O O O O O O Hf O O O O O Hf O O Hf O O O Hf O O Pr Pr O O O O Pr Pr", "tags": "0111111110000101010111011111001000110011111001111100000000010000100101112111222211211221122121221212212121112212111211221111212112112221212222211111111111", "positions_angstrom": [[6.223, 4.49, 6.529], [6.217, 4.627, 9.563], [8.678, 3.986, 11.221], [4.296, 2.512, 12.548], [0.776, 9.584, 13.491], [1.636, 5.454, 10.694], [1.101, 4.891, 9.25], [9.989, 9.277, 12.609], [0.595, 5.331, 11.876], [4.187, 0.811, 5.879], [7.568, 8.087, 5.98], [6.368, 3.982, 8.057], [7.666, 4.291, 5.781], [4.795, 6.49, 13.465], [9.73, 7.758, 7.462], [4.877, 1.114, 13.172], [4.166, 2.169, 8.073], [7.834, 1.089, 11.955], [9.373, 4.705, 7.716], [7.627, 0.948, 10.37], [4.115, 10.202, 12.712], [3.853, 9.74, 11.143], [4.89, 8.663, 6.334], [8.158, 2.681, 12.152], [9.93, 2.374, 15.157], [5.704, 6.147, 9.983], [9.143, 8.108, 13.352], [6.738, 9.023, 10.509], [3.679, 10.112, 8.172], [10.27, 10.38, 7.189], [7.234, 10.188, 9.434], [9.988, 9.17, 8.203], [6.169, 7.696, 6.789], [6.127, 0.39, 8.354], [5.826, 7.776, 9.918], [4.329, 3.936, 11.7], [9.416, 6.224, 5.432], [9.2, 7.764, 5.927], [9.792, 3.385, 10.168], [2.978, 4.594, 11.153], [4.415, 8.358, 10.489], [10.386, 8.674, 11.135], [1.291, 8.516, 10.327], [8.571, 9.499, 8.88], [10.389, 3.931, 8.728], [5.118, 4.982, 12.715], [7.69, 4.559, 10.104], [8.465, 5.071, 12.411], [1.922, 7.04, 10.369], [8.965, 10.567, 12.481], [9.216, 4.729, 6.086], [3.746, 9.859, 6.552], [6.428, 7.874, 8.413], [5.076, 3.48, 5.924], [2.205, 9.547, 6.012], [0.645, 10.102, 5.856], [0.906, 2.618, 6.186], [0.977, 9.071, 8.823], [0.717, 1.18, 5.384], [5.279, 3.627, 10.427], [3.995, 2.358, 6.453], [5.842, 6.102, 6.491], [2.51, 2.918, 6.061], [4.596, 0.791, 8.835], [4.416, 0.603, 10.416], [0.59, 2.769, 7.806], [10.373, 3.712, 5.51], [2.275, 9.606, 11.01], [10.183, 8.895, 5.161], [4.758, 1.143, 14.769], [6.451, 0.867, 12.811], [6.004, 7.554, 13.242], [9.983, 6.264, 20.698], [6.469, 2.445, 16.795], [8.246, 6.359, 17.182], [3.138, 7.783, 16.813], [1.234, 2.13, 20.992], [6.482, 10.038, 22.088], [2.978, 4.791, 22.091], [6.482, 11.512, 20.699], [3.058, 2.346, 16.871], [10.039, 3.897, 18.418], [6.482, 3.539, 20.506], [1.217, 2.324, 18.754], [4.749, 10.276, 18.392], [4.73, 3.495, 22.464], [1.232, 3.5, 22.464], [4.765, 2.661, 18.829], [6.631, 3.604, 18.449], [9.982, 4.793, 22.091], [2.984, 11.514, 20.705], [9.909, 9.074, 18.312], [6.479, 4.79, 22.09], [6.491, 7.751, 16.774], [1.232, 8.748, 22.464], [9.985, 10.042, 22.093], [4.766, 1.142, 16.765], [2.983, 3.542, 20.505], [8.508, 12.048, 15.042], [4.732, 2.128, 20.99], [4.73, 7.376, 20.984], [8.188, 11.597, 17.084], [6.485, 8.788, 20.502], [6.219, 5.226, 17.425], [8.228, 3.495, 22.462], [1.328, 11.574, 17.003], [9.862, 2.664, 16.83], [2.897, 3.575, 18.428], [8.233, 8.745, 22.457], [1.232, 7.381, 20.988], [6.488, 9.049, 18.365], [1.228, 5.942, 22.517], [8.241, 2.326, 18.819], [1.295, 4.839, 18.707], [8.299, 4.857, 18.647], [4.731, 5.936, 22.512], [1.486, 6.326, 17.192], [1.183, 7.634, 18.706], [9.988, 3.544, 20.507], [2.983, 10.04, 22.091], [9.979, 10.594, 16.932], [4.77, 7.652, 18.828], [10.113, 5.446, 17.0], [8.165, 10.17, 18.627], [8.23, 5.937, 22.513], [8.152, 7.624, 18.89], [9.985, 11.514, 20.704], [6.593, 10.344, 16.594], [3.296, 5.209, 17.334], [6.481, 6.262, 20.699], [3.038, 9.103, 18.346], [9.349, 8.029, 16.701], [4.734, 8.743, 22.457], [2.981, 8.791, 20.504], [9.993, 8.794, 20.505], [4.898, 6.0, 15.039], [8.231, 7.376, 20.986], [1.309, 10.121, 18.524], [2.979, 6.264, 20.702], [8.232, 2.126, 20.991], [4.734, 11.185, 22.516], [8.231, 11.186, 22.516], [1.234, 11.19, 22.521], [4.806, 6.515, 16.928], [2.94, 10.339, 16.539], [9.712, 3.778, 14.441], [2.537, 8.753, 14.523], [7.308, 4.121, 14.147], [1.303, 6.859, 15.291], [0.844, 1.622, 15.092], [3.377, 7.136, 13.155], [7.987, 6.043, 15.175], [7.384, 8.58, 14.693], [10.218, 6.032, 13.828]]}, "notes_on_the_results": {"known_limit": "Where our DFT code holds a lanthanide's 4f shell in the core, it uses pslibrary's PAW files with an added f projector. That projector was set by agreement with VASP, so a repeat in VASP isn't wholly independent. "}, "run_times": ["melt and quench of 2 cells with the learned potential PET-MAD, 64 runs (154 atoms): 2,975 to 7,373 s each on 4 vCPUs (AMD EPYC, Intel Xeon).", "r²SCAN relaxation in our DFT code, 128 runs (154 atoms): 126 to 710 s each on 16 vCPUs (AMD EPYC, Intel Xeon).", "HSE06 single point in our DFT code, 4 runs (154 atoms): 412 to 942 s each on 16 vCPUs (AMD EPYC, Intel Xeon)."]}